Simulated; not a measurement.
{"formula": "RbGeSbTe3", "space_group": "P2_1/m", "property": "band gap", "method": {"name": "HSE06, without phonons or spin–orbit coupling, but for the values that name the coupling", "program": "dft", "known_error": "In our tests on 150 semiconductors to which it gave 1 to 4 eV, HSE06 missed the measured gap by 0.3 eV on average, and was up to about 1 eV too narrow in ionic ones."}, "notes": ["HSE06's band edges were sought on its k-mesh, at points where the ground state's bands lie at or near their edges, and where its own levels pointed to a narrower gap. So a place that symmetry doesn't fix is usually taken from those bands, and is only rough.", "The change that spin–orbit coupling makes to the gap is from HSE06 made self-consistent with it.", "In our tests on 16 gaps under 4 eV, HSE06 with the coupling was 0.2 eV narrower than measured on average, and it can be 1 eV narrower in an ionic crystal.", "Coordinates of k are in the reciprocal axes of the conventional cell."], "structure": {"cell": {"a": 9.251, "b": 4.246, "c": 11.818, "beta": 111.51}, "sites": [["Rb", "2e", 0.2361, 0.25, 0.2879], ["Ge", "2e", 0.1164, 0.25, 0.549], ["Sb", "2e", 0.6323, 0.25, 0.1569], ["Te", "2e", 0.1112, 0.25, 0.7743], ["Te", "2e", 0.6203, 0.25, 0.9021], ["Te", "2e", 0.6699, 0.25, 0.4297]], "relaxed_in": "r²SCAN+rVV10", "starting_structure": "a calculated one from the Alexandria database"}, "values": {"band_gap_eV": 1.01, "gap_type": "indirect", "valence_top_at": "near k = (0.5, 0.17, 0)", "conduction_bottom_at": "near k = (0.01, 0, −0.19)", "least_direct_gap_eV": 1.25, "least_direct_gap_at": "Γ", "band_gap_with_spin_orbit_eV": 0.93, "least_direct_gap_with_spin_orbit_eV": 1.19}, "ground_state": {"method": "r²SCAN+rVV10", "program": "dft", "energy_above_hull_meV_per_atom": 17, "band_gap_eV": 0.76, "band_gap_with_spin_orbit_eV": 0.69, "magnetic_order": "none"}, "run_times": {"this_property": ["HSE06 single point with band energies (12 atoms, 48 k-points, bands at 6 k-points): 18 s on 32 vCPUs (AMD EPYC).", "HSE06 single point with band energies (12 atoms, 12 k-points, bands at 3 k-points): 21 s on 16 vCPUs (Intel Xeon).", "HSE06+SOC single point with band energies (12 atoms, 12 k-points, bands at 3 k-points): 43 s on 32 vCPUs (AMD EPYC).", "Together these used 38 vCPU-minutes."]}}